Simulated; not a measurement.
{"formula": "Zr3CP", "space_group": "Cmcm", "property": "orbital make-up of the electronic states", "method": {"name": "r²SCAN, with Löwdin's projections of the states", "program": "our DFT code", "known_error": "In our tests on 61 crystals, our DFT code and VASP agreed within 0.05 eV on a centre and 1 point on a share nine times in ten, but another choice of orbitals often changes a share by 10 to 60% of itself, and typically moves a centre by 0.1 eV, or by 0.3 for an early metal's d and 0.7 for a metal's p."}, "notes": ["Our DFT code projects the states on free atoms' orbitals, made orthogonal by Löwdin's method, and our own script averages over energy, so counts and shares are approximate.", "A shell's centre is the mean energy of the middle 80% of its filled states, over all its element's atoms, and its marks are the means around their 10% and 90% points. Its count includes its share of the bonds, so a formally empty shell has one too.", "Energies are from the Fermi level, and states are counted down to −17 eV. A shell may have gaps between its marks, so its centre is a mean and needn't be a level. Weight in a distant band can pull a mark far out, and the centre too.", "Densities of states are of both spins, and are converged to about 5%, except beside narrow peaks and in dips. Those at the Fermi level are averaged over about 0.1 eV, so beside a steep edge they take in its tail.", "The rest of the states lies in shells that aren't named, such as most elements' outer s, or in no orbital, as between the atoms. Most metals' empty p shells aren't projected on, so their neighbours' counts and shares take in part of that weight."], "values": {"filled_shells": {"Zr 4d": {"electrons_per_atom": 3.0, "centre_eV": -2.32, "lower_mark_eV": null, "upper_mark_eV": -0.4}, "C 2p": {"electrons_per_atom": 3.3, "centre_eV": -3.05, "lower_mark_eV": -4.5, "upper_mark_eV": -2.0}, "P 3p": {"electrons_per_atom": 3.8, "centre_eV": -3.85, "lower_mark_eV": -5.2, "upper_mark_eV": -2.2}}, "states_at_the_fermi_level_per_eV_per_atom": 0.38, "mean_states_per_eV_per_atom_in_ranges_from_the_fermi_level": {"−1.5 to 0 eV": 0.66, "−0.3 to 0 eV": 0.47, "0 to 0.3 eV": 0.32, "0 to 1.5 eV": 0.4}, "shares_at_the_fermi_level_percent": {"Zr 4d": 86, "C 2p": 4, "P 3p": 3, "the rest": 7}, "states_at_the_fermi_level_per_eV_per_atom_of_its_element": {"Zr 4d": 0.55, "C 2p": 0.079, "P 3p": 0.059}}, "structure": {"cell": {"a": 3.48, "b": 11.048, "c": 8.671}, "sites": [["Zr", "4c", 0, 0.0654, 0.25], ["Zr", "8f", 0, 0.3674, 0.058], ["C", "4a", 0, 0, 0], ["P", "4c", 0, 0.7467, 0.25]], "relaxed_in": "r²SCAN", "starting_structure": "a calculated one, made by putting other elements into a structure from the Materials Project or the Crystallography Open Database and relaxing it with the learned potential PET-OMat"}, "ground_state": {"method": "r²SCAN", "program": "our DFT code", "energy_above_hull_meV_per_atom": 0, "magnetic_order": "none"}, "notes_on_the_results": {"notes": ["Part of Zr 4d lies far down, among the s bands, which pull its lower mark down to −7.0 eV, so that isn't given as a value.", "Within 1.5 eV of the Fermi level the density of states, per eV and atom and averaged over about 0.1 eV, is highest (0.94) at −1.25 eV. It stays above half of that from −1.43 to −0.18 eV. Within 1.5 eV of the Fermi level it is lowest (0.17) at the lower end of that range."]}, "run_times": {"this_property": ["Our DFT code, r²SCAN single point with density of states (10 atoms, 484 k-points, 3,200-point k-mesh for the density of states): 36 s on 16 vCPUs (AMD EPYC)."]}}